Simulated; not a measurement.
{"formula": "ZrRu3C", "space_group": "Pm-3m", "property": "surface energy and work function", "of": {"face": "(1 1 1)", "termination": "half a plane of C, with ZrRu3 at 1.18 Å beneath it as cut"}, "method": {"name": "r²SCAN on a slab", "program": "dft", "known_error": "In our r²SCAN tests, work functions were 0.2 eV too low on average and up to 0.7 (37 faces of 16 crystals), and five elements' mean surface energies within 21% of measurement; compounds' are untested."}, "notes": ["The surface stress is rough: in our test on one face of a metal, it went from 0.8 to 1.9 N/m with the mesh and the thickness.", "The cut leaves half of one plane on each side, and a face that ends in a whole plane can have very different values.", "The cut breaks 20.9 Ru–Ru (2.88 Å), 20.9 Zr–Ru (2.88 Å) and 10.4 Ru–C (2.04 Å) bonds per nm², for the two new faces together.", "The slab is bare and stoichiometric. A learned potential (PET-OMat) chose its cut and starting positions, from which r²SCAN relaxed it. A reconstruction may have been missed, and no other thickness was tried."], "structure": {"cell": {"a": 4.072}, "sites": [["Zr", "1a", 0, 0, 0], ["Ru", "3c", 0, 0.5, 0.5], ["C", "1b", 0.5, 0.5, 0.5]], "relaxed_in": "r²SCAN", "starting_structure": "a calculated one from the Materials Project", "slab": {"atoms": 60, "thickness_A": 14.1, "surface_cell": {"a": 5.76, "b": 9.97, "gamma": 90.0}}}, "values": {"surface_energy_J_per_m2": 2.67, "work_function_eV": 5.01, "tensile_surface_stress_averaged_over_directions_N_per_m": 1.7, "outer_atoms_move_out_from_slab_middle_A": {"C": -0.16}}, "ground_state": {"method": "r²SCAN", "program": "dft", "energy_above_hull_meV_per_atom": 30, "magnetic_order": "none"}, "notes_on_the_results": {"notes": ["Another cut of this face gives 2.71 J/m², as the mean of its two sides."]}, "run_times": {"this_property": ["The learned potential PET-OMat, first guess at the structure, which DFT may not use (5 atoms): 6 s on 4 vCPUs (Intel Xeon).", "The learned potential PET-OMat, screening and relaxations of candidate slabs, 3 runs (at most 112 atoms): from 22 s (1 face) to 91 s (7 faces) on 16 vCPUs (Intel Xeon), summing to 2.4 min.", "r²SCAN relaxation in a fixed cell, 5 runs (cell with vacuum): from 18 s (20 atoms, 81 k-points, 5 steps) to 1.8 min (60 atoms, 28 k-points, 7 steps) on 16 vCPUs (AMD EPYC), summing to 4.2 min.", "r²SCAN single point, 7 runs: from 18 s (20 atoms, 196 k-points, cell with vacuum) to 98 s (60 atoms, 60 k-points, cell with vacuum) on 16 vCPUs (AMD EPYC), summing to 5.2 min.", "r²SCAN single point, 3 runs (5 atoms): from 19 s (3,136 k-points) to 34 s (2,800 k-points) on 4 vCPUs (AMD EPYC), summing to 87 s.", "Together these used 3.3 vCPU-hours.", "These runs were for 5 cuts of its faces together."]}}